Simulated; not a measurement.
{"property": "migration barrier, by several methods", "host": "BAs", "host_structure": "zinc-blende", "defect": "interstitial F", "charge": -1, "unpaired_electrons": 0, "definition": "The highest point of the lowest path that was found on which the guest can travel without end in at least one direction, counted from the defect's lowest form (a form is a relaxed local minimum), at a fixed charge and spin. As for diffusion in equilibrium, the path needn't pass through that form, though a guest that starts there has to get out of it first. The guest may take a host atom's site while that atom stays beside it (within 3.3 Å for the lowest form, unless the path has a lower one, and about 4.7 Å on the way, or 0.3 Å more in the larger cell). It leaves out the energy to form the defect, and any trapping at others. That path is r²SCAN's, for travel in all three dimensions. A rough first look in r²SCAN tried the charges +1 and −1. This one was taken as the lowest of those over part of the gap. It needn't be the stable one at a given Fermi level.", "in_every_method": "The structures are r²SCAN's, in fixed supercells on the host's r²SCAN lattice, and the other methods' values are at those. A method shares the doubts of those that it builds on. There is no zero-point, thermal or spin–orbit term, and the two functionals have no added dispersion term. The values are for supercells with no spin polarisation, and a state with opposite moments on two parts of the defect can be lower. A charged cell has a uniform background, and no correction, which would nearly cancel in a barrier.", "check_against_measurements": "Only the two functionals were set against measurements of anything like this defect. The search can miss a lower form or path, which no later method would mend, and a measured barrier can include trapping or be along a harder direction.", "methods": [{"method": "r²SCAN", "program": "dft", "how": "Plane-wave PAW DFT, on the host's r²SCAN lattice, with the supercell fixed and all atoms free. Forms were relaxed from many starts and joined by climbing-image elastic bands, in r²SCAN at 420 eV, in 64 sites with 2×2×2 k-points. The search then went on from its low forms and hops in 216 sites with one mean-value k-point. In all it took 83 relaxations and 63 bands in r²SCAN. r²SCAN's barrier is from single points on the deciding structures, at 520 eV with 2×2×2 k-points. Those runs were made earlier, and aren't among the times below.", "known_error": "It missed 10 loosely measured barriers of interstitials, most in nitrides, by 0.43 eV on average (at worst 1.15 too low).", "barrier_eV": 0.84}, {"method": "HSE06", "program": "dft", "how": "r²SCAN's value, plus the change from r²SCAN to HSE06 in self-consistent single points, in 64 sites at 520 eV with 2×2×2 k-points.", "known_error": "With its own structures it did about as well as r²SCAN on those.", "barrier_eV": 0.89}, {"method": "RPA+ on r²SCAN's orbitals", "program": "dft", "how": "r²SCAN's value, plus the change from r²SCAN to exact exchange with random-phase correlation and a local short-range correction, evaluated once on r²SCAN's orbitals. That is for the whole cell of 64 sites at 500 eV, without the cores' correlation, at the one k-point (½, ½, 0).", "known_error": "It wasn't checked on this sort of defect, and was no nearer than r²SCAN to other guests' measured barriers. Another k-point moved its change by up to 0.24 eV in a test with a small gap, and by 0.03 or less in four others.", "barrier_eV": 0.89, "each_run_with_its_scf": ["10.5 minutes on 32 vCPUs, with 18 GiB", "11.2 minutes on 32 vCPUs, with 18 GiB"]}, {"method": "RPA+ on HSE06's orbitals", "program": "dft", "how": "HSE06's value, plus the change from HSE06 to exact exchange with random-phase correlation and a local short-range correction, evaluated once on HSE06's orbitals. That is for the whole cell of 64 sites at 500 eV, without the cores' correlation, at the one k-point (½, ½, 0).", "known_error": "It wasn't checked on this sort of defect, and was no nearer than r²SCAN to other guests' measured barriers. Other k-points moved its change by up to 0.05 eV in five hops in Si and Ge.", "barrier_eV": 0.92, "each_run_with_its_scf": ["12.5 minutes on 32 vCPUs, with 21 GiB", "13.8 minutes on 32 vCPUs, with 21 GiB"]}, {"method": "CCSD(T) embedded in RPA+", "program": "dft", "how": "The value in RPA+ on HSE06's orbitals, plus the change when coupled cluster with singles, doubles and perturbative triples replaces it for 80 electrons on and around 1 F, 1 B and 4 As, in the same cell and at the same k-point. It keeps about 8 to 11 virtual natural orbitals for each occupied one, with an MP2 correction for more. The rest of the crystal stays in RPA+.", "known_error": "It wasn't checked on this sort of defect, and was no nearer than r²SCAN to other guests' measured barriers. A larger region or more virtual orbitals moved it by up to 0.03 eV in five simple closed-shell hops.", "doubts": ["Some of these results are doubtful; see the notes after them."], "barrier_eV": 0.85, "each_run_with_its_scf_and_rpa": ["68.8 minutes on 60 vCPUs, with 41 GiB", "41.7 minutes on 60 vCPUs, with 40 GiB"], "notes_on_the_results": {"doubts": ["The region's orbitals weren't clearly set apart from the rest in both structures, so the two regions may not be alike."]}}], "warnings_in_those_runs": {"correlation_precision": "With these settings, the correlated method runs partly below double precision."}, "structures": {"about": "r²SCAN's places in the smaller cell, in Å, of the atoms near the change, at the minimum and then at the saddle, where like atoms are paired by nearness. The saddle needn't lie beside the minimum, so the arrows needn't show a single hop, and an atom's periodic image may be nearer to the guest than the place that is shown. A star marks CCSD(T)'s region.", "unit_cell_ang": [[4.784, 0.0, 0.0], [0.0, 4.784, 0.0], [0.0, 0.0, 4.784]], "supercell_ang": [[0.0, 0.0, 9.568], [9.568, 0.0, 0.0], [0.0, 9.568, 0.0]], "atoms": ["F* 0.00 0.00 0.00 → 0.60 -0.89 -1.50", "B* 0.00 0.00 -2.45 → 0.40 0.10 -2.49", "As* -1.23 -1.23 -1.23 → -1.57 -1.40 -0.99", "As* 1.23 1.23 -1.23 → 1.34 1.39 -1.21", "As* -1.23 1.23 1.23 → -1.20 1.19 1.17", "As* 1.23 -1.23 1.23 → 1.16 -1.19 1.17", "B 0.00 -2.45 0.00 → -0.12 -2.45 0.06", "As 1.20 -1.20 -3.60 → 1.34 -1.18 -3.78", "B 2.45 0.00 0.00 → 2.41 0.05 0.00", "B -2.45 0.00 0.00 → -2.50 -0.01 0.07", "B 0.00 2.45 0.00 → 0.01 2.42 -0.01", "B 0.00 0.00 2.45 → -0.01 0.01 2.38", "B 2.39 -2.39 -2.39 → 2.41 -2.39 -2.44", "As 1.20 -3.60 -1.20 → 1.16 -3.56 -1.20", "As 3.60 -1.20 -1.20 → 3.58 -1.18 -1.21"]}, "run_times": ["r²SCAN single point, in the DFT code, 2 runs (65 atoms): 12 to 16 s each on 16 vCPUs (AMD EPYC).", "HSE06 single point, in the DFT code, 2 runs (65 atoms): 73 to 82 s each on 16 vCPUs (AMD EPYC).", "RPA+ single point on r²SCAN's orbitals, in the DFT code, 2 runs (65 atoms): 629 to 674 s each on 32 vCPUs (AMD EPYC).", "RPA+ single point on HSE06's orbitals, in the DFT code, 2 runs (65 atoms): 752 to 831 s each on 32 vCPUs (AMD EPYC).", "CCSD(T) within RPA+ single point on HSE06's orbitals, in the DFT code, 2 runs (65 atoms): 2,503 to 4,128 s each on 60 vCPUs (AMD EPYC, Intel Xeon)."]}